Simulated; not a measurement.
{"property": "binding of a point defect to a dislocation", "host": "Si", "host_structure": "diamond-cubic", "dislocation": "90° Shockley partial", "burgers_vector": "1/6⟨112⟩, 2.22 Å long", "line": "⟨110⟩", "glide_plane": "{111}", "form": "glide set, with the single-period reconstruction, which in r²SCAN lies 0.06 eV/Å above the lowest form found", "defect": "Ga in place of Si", "series": ["Substitutes for Si, and its vacancy, at the 90° Shockley partial (single period) in Si, by defect", "Ga in place of Si at the dislocations of Si, by dislocation", "Substitutional Ga at the 90° Shockley partial (single period) in diamond-cubic elements, by host"], "definition": "The defect's energy in the perfect crystal less that at its best place found at the core, each over the same cell without it, so that a positive value means attraction. The defect is defined by the atoms added and removed, and may take any shape. The main value has the Fermi level at the middle of each method's own gap, and on each side the charge that HSE06 makes stable there, among those found. The cores' own bands keep their filling.", "cell": "A periodic cell of 576 atoms, 15.4 Å long along the line, has two straight dislocations of opposite sign, joined by a ribbon of intrinsic stacking fault. Each lies 19 Å from the nearest other, and the cell was strained to cancel its mean stress, except along the line. One dislocation takes the defect.", "method": "Plane-wave PAW DFT in our DFT code, at 0 K, with no vibrations or spin–orbit coupling. Every run has a cutoff of 330 eV (the middle of its fade, and below the program's default for many elements) and Gaussian smearing of 0.01 eV. r²SCAN relaxed the structures, at its own lattice. The values in HSE06 and a dielectric-dependent r²SCAN hybrid (8.5% exact exchange, which is 1/ε∞ in r²SCAN) are single points on those. Each supercell's energy follows our DFT code's search for lower electronic states, magnetic ones included. The reference is a perfect supercell of 576 atoms with the same length along the line. Forces are under 0.02 eV/Å, at the k-point (¼, ¼, ¼). Charged cells have Kumagai and Oba's correction, with r²SCAN's static permittivity (a mean of 11.7), and the two cells are aligned by the potential at the atoms farthest from the cores. A charge counts only where our own test finds its carriers bound to the defect, and not spread through the cell or along a core. A carrier that only a hybrid's own relaxation would trap is missed.", "search": "At the core the learned potential PET-MAD made 64 relaxations, from unlike sites and from random leaps. At each charge of the main search another learned potential relaxed 43 starts. DFT relaxed 15 structures: the lowest of those and some sites picked for their strain or bonding, and at other charges its own lowest and some with a bond opened. The perfect crystal was searched likewise, with 3 in DFT.", "known_errors": "This kind of calculation missed its small check against measurements. In Si, r²SCAN binds neutral O 44% and neutral B 90% more strongly than measured, and neutral Au 53% more weakly, though measurements average over sites. A weaker check of sites, mostly against images of nitride alloys, passed with 9 of 10: in eight cases in GaN, AlN and diamond (four from one experiment) r²SCAN puts the solute on the observed side of the core, as its size alone would, and in GaN it picks the dislocation that gathers more Al, but not the one that gathers more Mg. Binding energies in other hosts, and the charge levels, are unchecked. In 15 repeats, a cell with 1.8 times the atoms changed r²SCAN's binding by 0.025 eV (3%) on average, and by up to 0.08 eV (20%) for a charged dopant in GaAs. In 5, a longer line changed it by 0.016 eV (1%) on average. In 29 random cases, two searches from different seeds, one twice as wide and neither with exchanges of atoms, gave main values within 0.05 eV in 25. For a vacancy and an interstitial in SiC they differed by 0.6 and 0.7 eV (19 and 66%). In 6 cases the energy at some charge differed by over 0.1 eV, so the other charges and the levels are less sure. On 67 bindings in 14 semiconductors, r²SCAN in VASP differed by 0.024 eV (2%) on average, and at most by 0.18 eV (43%), for Cu in InP. That leaves out five in which VASP ended in another spin state, and those in which it gave no value. In 58 tests of r²SCAN, PBEsol and RPBE on small cells, these settings gave forces within 0.5% of those at 600 eV with the default cores.", "charge": {"at_the_core": -1, "in_the_perfect_crystal": -1}, "binding_energy_eV": {"r²SCAN": 0.35, "HSE06": 0.39, "dielectric-dependent r²SCAN hybrid": 0.37}, "agreement": "All find attraction. They span 0.04 eV, or 11% of their mean size.", "by_charge": {"+1": {"r²SCAN at the core": "leaves holes in a band", "r²SCAN in the perfect crystal": "leaves holes in a band"}, "0": {"r²SCAN at the core": "4 Si at 2.38–2.55 Å, 1.0 μB", "r²SCAN in the perfect crystal": "leaves holes in a band"}, "−1": {"r²SCAN at the core": "4 Si at 2.40–2.46 Å, 0.0 μB", "r²SCAN in the perfect crystal": "4 Si at 2.38 Å, 0.0 μB", "binding_eV": {"r²SCAN": 0.35, "HSE06": 0.39}}}, "charge_levels": {"about": "Transitions between the charges that count, in eV above the perfect crystal's valence edge, so with no shallow, hydrogen-like ones. HSE06 has only the charges that r²SCAN makes stable in or near its gap, at the core or in the crystal. The core's are given only within the window in which the clean core stays neutral, as judged by the clean array's bands and by opening a bond to trap two carriers.", "r²SCAN": {"crystal's_gap": 0.77, "in_the_perfect_crystal": "none found", "window": [0.08, 0.59], "at_the_core": "none found", "binding_eV_with_the_Fermi_level_at_the_window's_ends": [0.35, 0.35]}, "HSE06": {"crystal's_gap": 1.15, "in_the_perfect_crystal": "none found", "window": [0.1, 0.98], "at_the_core": {"0/−1": 0.18}, "binding_eV_with_the_Fermi_level_at_the_window's_ends": [0.47, 0.39]}}, "by_place": {"about": "r²SCAN's binding at each unlike place that it relaxed, with the charge −1 there and in the perfect crystal.", "columns": ["x from the core's middle (Å)", "y", "the clean site's volume (% over the crystal's)", "nearest atoms", "binding (eV)"], "rows": [[0.6, 3.4, 6.3, "4 Si at 2.40–2.46 Å", 0.35], [-1.7, 2.7, 5.6, "4 Si at 2.40–2.46 Å", 0.25], [-2.0, 0.4, 1.1, "4 Si at 2.35–2.45 Å", 0.19], [1.3, -0.5, -1.2, "4 Si at 2.35–2.49 Å", 0.17], [-1.0, -0.5, 0.0, "4 Si at 2.34–2.49 Å", 0.16], [-8.3, 9.9, 0.0, "4 Si at 2.37–2.38 Å", 0.01, "between the dislocations"], [-0.4, -3.7, -6.1, "4 Si at 2.32–2.36 Å", -0.25]]}, "structures_in_r²SCAN": {"about": "Of the main states. Atoms are given in Å from the guest, with z along the line, and at the core y normal to {111}. The crystal's nearest neighbours are 2.36 Å apart. A Löwdin charge depends on its basis, and suits only a comparison of the two places.", "clean_core": {"period_ang": 3.85, "in_7.70_ang_of_line": {"rings_of_3_4_5_or_7_atoms": {"5": 2, "7": 6}, "atoms_without_their_four_usual_neighbours": {}}, "shortest_and_longest_bonds_ang": {"Si–Si": [2.31, 2.45]}, "least_and_greatest_bond_angle_deg": [97, 134]}, "at_the_core": {"ang_from_the_core's_middle": 3.5, "side": "away from the extra half-plane (stretched)", "clean_site's_Voronoi_volume_percent_over_the_crystal's": 6.3, "clean_site's_neighbours": {"Si": 4}, "electron's_potential_energy_at_the_clean_site_over_the_far_atoms'_eV": -0.33, "nearest_atoms": "4 Si at 2.40–2.46 Å", "ang_off_its_site": 0.02, "host_atoms_that_moved_over_0.3_bonds": 0, "Lowdin_charge_e": -0.24, "moment_added_to_the_cell_muB": 0.0, "charge_correction_eV": 0.06, "atoms": ["Ga 0.00 0.00 0.00", "Si 1.26 -0.71 -1.91", "Si 1.26 -0.73 1.97", "Si 0.00 2.45 -0.03", "Si -2.34 -0.73 -0.20", "Si 1.63 -3.04 -1.54", "Si 0.03 0.00 3.84", "Si 0.03 0.00 -3.86", "Si -3.46 0.10 1.73", "Si -1.12 3.28 1.88", "Si 3.46 0.14 -1.92", "Si -1.12 3.27 -1.95", "Si 3.46 0.14 1.96", "Si 2.22 3.31 -0.02", "Si 0.63 -3.96 0.46", "Si -3.46 0.10 -2.10", "Si -2.70 -3.05 -0.51", "Si 1.63 -3.05 2.33"]}, "in_the_perfect_crystal": {"nearest_atoms": "4 Si at 2.38 Å", "ang_off_its_site": 0.0, "host_atoms_that_moved_over_0.3_bonds": 0, "Lowdin_charge_e": -0.26, "moment_added_to_the_cell_muB": 0.0, "charge_correction_eV": 0.07, "atoms": ["Ga 0.00 0.00 0.00", "Si 1.12 -0.79 1.94", "Si 1.12 -0.79 -1.94", "Si -2.24 -0.79 0.00", "Si 0.00 2.38 0.00", "Si 0.01 -0.01 3.85", "Si 0.01 -0.01 -3.85", "Si 3.33 -0.01 1.94", "Si 1.12 -3.14 1.94", "Si 2.21 3.16 0.00", "Si -2.24 -3.14 0.00", "Si 1.12 -3.14 -1.94", "Si -3.35 -0.01 1.91", "Si -1.11 3.16 1.91", "Si 3.33 -0.01 -1.94", "Si -3.35 -0.01 -1.92", "Si -1.11 3.16 -1.92"]}}, "run_times": ["r²SCAN relaxation of the host alone in the dipole's cell, with a search for lower electronic states, in our DFT code (576 atoms): 340 s on 32 vCPUs (AMD EPYC).", "a search of a defect's sites and shapes, with the learned potential PET-MAD, 2 runs (576 atoms): 132 to 177 s each on 16 vCPUs (Intel Xeon).", "r²SCAN relaxation of the defect in the dipole's cell, with a search for lower electronic states, in our DFT code, 15 runs (576 atoms): 317 to 2,667 s each on 32 vCPUs (AMD EPYC).", "relaxations with a learned potential, and not DFT, 6 runs (576 atoms): 5 to 9 s each on one shared H100.", "HSE06 single point of the defect in the dipole's cell, with a search for lower electronic states, in our DFT code (576 atoms): 46 s on one H200.", "HSE06 single point of the host alone in the dipole's cell, with a search for lower electronic states, in our DFT code (576 atoms): 47 s on one H200.", "HSE06 single point of the defect in the dipole's cell, with a search for lower electronic states, in our DFT code (576 atoms): 51 s on one H100.", "r²SCAN relaxation of carriers that the clean core traps, in the dipole's cell, with a search for lower electronic states, in our DFT code, 2 runs (576 atoms): 328 to 1,663 s each on 32 vCPUs (AMD EPYC).", "dielectric-dependent r²SCAN hybrid single point of the defect in the dipole's cell, with a search for lower electronic states, in our DFT code (576 atoms): 59 s on one H200.", "dielectric-dependent r²SCAN hybrid single point of the host alone in the dipole's cell, with a search for lower electronic states, in our DFT code (576 atoms): 59 s on one H200.", "r²SCAN relaxation of the host alone in the perfect supercell, with a search for lower electronic states, in our DFT code (576 atoms): 321 s on 32 vCPUs (AMD EPYC).", "r²SCAN relaxation of the defect in the perfect supercell, with a search for lower electronic states, in our DFT code, 3 runs (576 atoms): 310 to 898 s each on 32 vCPUs (AMD EPYC).", "HSE06 single point of the defect in the perfect supercell, with a search for lower electronic states, in our DFT code (576 atoms): 51 s on one H200.", "HSE06 single point of the host alone in the perfect supercell, with a search for lower electronic states, in our DFT code (576 atoms): 47 s on one H100.", "dielectric-dependent r²SCAN hybrid single point of the defect in the perfect supercell, with a search for lower electronic states, in our DFT code (576 atoms): 58 s on one H200.", "dielectric-dependent r²SCAN hybrid single point of the host alone in the perfect supercell, with a search for lower electronic states, in our DFT code (576 atoms): 56 s on one H200."]}